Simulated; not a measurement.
{"formula": "Na6CdO4", "space_group": "P4_2/nmc", "property": "lattice thermal conductivity", "of": {"temperature_K": 600}, "method": {"name": "the phonons' Boltzmann equation with three-phonon, four-phonon and isotope scattering, and wave-like tunnelling between branches, on forces from r²SCAN", "program": "The DFT code, phono3py 4.13 and FourPhonon 1.3, with our own scripts for the force constants", "known_error": "In our tests near 300 K, some in PBEsol, crystals that were too anharmonic for this method or had imaginary modes came out at 0.3 to 4 times the measured value."}, "notes": ["The crystal is taken as perfectly ordered, and any mixing of its elements on one kind of site, as in a solid solution, would usually lower the conductivity, and greatly if their masses differ widely.", "An element's sites are numbered in the order in which the structure lists them.", "Wavevectors q are in the reciprocal axes of the conventional cell.", "The remaining notes are on the crystal's structure and ground state.", "The gap of an oxide of Zn, Cd, In or tetravalent Sn in r²SCAN is often half the real one."], "caution": "Some of these results are doubtful; see the notes after them.", "values": {"conductivity_W_per_m_K": null}, "structure": {"origin_choice": 2, "cell": {"a": 7.598, "c": 5.471}, "sites": [["Na", "4d", 0.25, 0.25, 0.187], ["Na", "8f", 0.5345, 0.4655, 0.25], ["Cd", "2a", 0.75, 0.25, 0.75], ["O", "8g", 0.25, 0.0083, 0.449]], "relaxed_in": "r²SCAN", "starting_structure": "a calculated one from the Alexandria database"}, "ground_state": {"method": "r²SCAN", "program": "dft", "energy_above_hull_meV_per_atom": 0, "magnetic_order": "none"}, "notes_on_the_results": {"notes": ["The conductivity isn't settled, since in displacements as large as thermal motion's at 600 K the cubic forces are 35.1% of the harmonic ones, and we trust force constants of the lattice at rest only up to 30%. The fitted force constants give no imaginary phonon.", "Its phonons' widths are on average 9.3% of their frequencies, where we trust this perturbation theory only up to 8%. The solution itself came to 1.88 W/(m K), as a mean over directions. That and the figures below may be far off, and count as no values. In our tests, crystals that were too anharmonic mostly came out at 0.4 to 0.9 times their measured conductivities, but CuI at 4 times. The force constants were fitted to the forces in 62 randomly displaced supercells, with Born charges found by perturbation theory with r²SCAN.", "By direction, the solution came to 1.91 W/(m K) in the plane of a and b, and 1.82 along c.", "The heat capacity is 2.79 MJ/(m³ K). In displacements as large as classical thermal motion's, the cubic forces are 35% of the harmonic ones. The strongest bonds set that figure, which says little of a loosely held atom. Over all the modes, most of which carry little heat, the phonons' widths are on average 9.3% of their frequencies. Four-phonon collisions make 11% of the scattering of those that carry the heat.", "Half of the heat is carried by phonons below 49 cm⁻¹, and nine tenths below 179, in a spectrum that reaches 494. Half is carried by free paths of over 16 nm, in modes that hold 0.43% of the heat capacity. Half is carried by phonons that are faster than 2.9 km/s, and half by those that live longer than 4.5 ps. These medians follow whichever modes still carry the heat, so more scattering can raise them.", "By frequency, 51% of the heat is carried below 50 cm⁻¹, and from there, in steps of 25 cm⁻¹, the shares are 25, 8, 2, 2, 2, 2, 2 and 2%, with 4% above 250. By branch, counted from the lowest at each wavevector, the first 6 carry 32, 24, 21, 3, 4 and 1%, and the other 60 together 15%.", "These are the 8 modes with the largest shares of the heat on this mesh of 225 wavevectors, each with its number of equivalent wavevectors, its frequency, speed and lifetime, and their joint share: branch 1 at q = (1/5, 0, 0), ×4, 27 cm⁻¹, 3.0 km/s, 35 ps, 11.3%; branch 2 at q = (1/5, 0, 1/9), ×8, 35 cm⁻¹, 2.9 km/s, 13 ps, 6.3%; branch 3 at q = (1/5, 0, 0), ×4, 49 cm⁻¹, 5.2 km/s, 6.2 ps, 6.1%; branch 1 at q = (1/5, 0, 1/9), ×8, 34 cm⁻¹, 2.9 km/s, 11 ps, 5.2%; branch 3 at q = (1/5, 0, 1/9), ×8, 60 cm⁻¹, 4.8 km/s, 3.4 ps, 4.4%; branch 3 at q = (0, 0, 1/9), ×2, 37 cm⁻¹, 5.2 km/s, 11 ps, 3.6%; branch 2 at q = (1/5, 0, 0), ×4, 28 cm⁻¹, 3.1 km/s, 10 ps, 3.6%; branch 1 at q = (1/5, 1/5, 1/9), ×8, 44 cm⁻¹, 2.8 km/s, 7.2 ps, 3.0%. The modes nearest Γ also stand for the longer waves that the mesh misses, so their shares, and those of the lowest frequencies, depend on the mesh.", "It would be 9% higher without four-phonon scattering, the same with one isotope of each element, and the same by relaxation times, which treat every collision as resisting the flow. Tunnelling between modes gives 30% of it, or 0.56 W/(m K), which is left out of the shares of the heat above. Our own correction for the longest sound waves, which phono3py's mesh samples poorly, gives 15% of the conductivity. In grains of 100 nm, whose walls scatter every phonon, it is 1.60 W/(m K), or 85% as much. That includes 0.56 W/(m K) of tunnelling, which was calculated again with the walls' scattering added to the modes' widths. Of the heat in those grains, tunnelling aside, half is carried below 59 cm⁻¹ and nine tenths below 202, and the lowest three branches carry 72%. Tunnelling isn't calculated again for the mean values without four-phonon scattering and with one isotope of each element, but is held at 0.56 W/(m K).", "By the fitted force constants, the lowest optical mode at Γ is 87 cm⁻¹, moving the atoms mostly along c, with 96% of its kinetic energy on Cd; and the lowest mode of the waves that double the cell, at X, is 63 cm⁻¹, moving the atoms mostly perpendicular to c, with 49% of its kinetic energy on Cd, 35% on Na (28% on Na2) and 16% on O. A mode can be low because its atoms are heavy, so these shares needn't show which atom is held most loosely.", "At 600 K its phonons are strongly damped. Heat then also shifts their frequencies, which is left out, and can change the value by a third or more.", "A separate calculation of its harmonic spectrum, by frozen waves, found no imaginary mode at its own wavevectors.", "The remaining notes are on the crystal's structure and ground state.", "Learned potentials relaxed some other structures of this formula and put them higher, and DFT didn't calculate them, so one may still be lower."]}, "run_times": {"this_property": ["Drawing of randomly displaced supercells: 2 s on 4 vCPUs (Intel Xeon).", "r²SCAN single point, 66 runs: from 6 s (66 atoms, 6 k-points) to 88 s (110 atoms, 12 k-points) on 16 vCPUs, summing to 30 min.", "r²SCAN DFPT permittivity and Born charges with their ground state (22 atoms, 48 k-points, further k-points of its own for the field's response): 70 s on 16 vCPUs (Intel Xeon).", "phono3py and FourPhonon, phonon Boltzmann transport with three-phonon scattering and randomly sampled four-phonon processes, after a fit of force constants to given forces (22 atoms, 225 three-phonon q-points): 1.8 min on 16 vCPUs (Intel Xeon).", "Together these used 8.9 vCPU-hours."]}}